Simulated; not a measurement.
{"formula": "Cs2PdC2", "space_group": "P-3m1", "property": "dielectric response", "method": {"name": "r²SCAN perturbation theory, at 0 K", "program": "dft"}, "notes": ["The indices and the reflectance, at normal incidence, hold well below the gap and above the vibrations, and the polarisability is by Clausius and Mossotti's relation. A single permittivity is a mean over directions, and the single index and the reflectance follow from the mean electronic permittivity. The principal indices are listed lowest first, and the birefringence is their spread.", "Tensors have x along a and y in the plane of a and b, and a Born tensor is that of the atom at its site's listed position, with a row for each direction of the field.", "The listed frequencies are harmonic, at Γ and transverse, with each degenerate set given once. Stability away from Γ wasn't calculated.", "The remaining notes are on the crystal's structure and ground state.", "In an intermetallic compound, boride, carbide or silicide of a transition metal, the gap in r²SCAN can be too wide as well as too narrow."], "caution": "Some of these results are doubtful; see the notes after them.", "structure": {"cell": {"a": 5.678, "c": 5.279}, "sites": [["Cs", "2d", "1/3", "2/3", 0.2758], ["Pd", "1a", 0, 0, 0], ["C", "2c", 0, 0, 0.3804]], "relaxed_in": "r²SCAN", "starting_structure": "a measured one from the Crystallography Open Database"}, "values": {"static_permittivity": null, "electronic_permittivity": 4.81, "ionic_permittivity": null, "refractive_index": 2.19, "principal_refractive_indices": [1.928, 1.928, 2.643], "birefringence": 0.715, "reflectance_below_the_gap": 0.139, "electronic_polarisability_Å3_per_formula_unit": 19.7, "static_permittivity_tensor": null, "electronic_permittivity_tensor": [[3.72, 0, 0], [0, 3.72, 0], [0, 0, 6.98]], "born_charges_e": [{"site": "Cs", "mean": 1.22, "tensor": [[1.33, 0, 0], [0, 1.33, 0], [0, 0, 1.0]]}, {"site": "Pd", "mean": -1.5, "tensor": [[-1.0, 0, 0], [0, -1.0, 0], [0, 0, -2.5]]}, {"site": "C", "mean": -0.47, "tensor": [[-0.83, 0, 0], [0, -0.83, 0], [0, 0, 0.25]]}], "infrared_active_frequencies_cm-1": [27, 86, 297, 504], "permittivity_that_each_adds": null, "other_optical_frequencies_cm-1": [48, 68, 362, 1860], "highest_polar_longitudinal_frequency_cm-1": 505}, "measured": ["The measured highest zone-centre phonon that isn't an LO mode is 1841 cm⁻¹ (quoted by Billetter, thesis, 2010).", "A measured frequency includes anharmonicity, which a harmonic one leaves out, and a mode that the measurement doesn't see can lie higher."], "ground_state": {"method": "r²SCAN", "program": "dft", "energy_above_hull_meV_per_atom": 0, "magnetic_order": "none"}, "notes_on_the_results": {"notes": ["The static permittivity is too unsure to count as a result. It rests on a polar vibration so soft, at 27 cm⁻¹, that a small error in the forces would change it by more than a fifth. As calculated, the static permittivity would be 6.78 in the plane of a and b and 27.7 along c, with a mean of 13.8. The polar vibrations' mean frequency, weighted by what each adds and taken over inverse squares, is only roughly 30 cm⁻¹.", "The lowest optical vibration's kinetic energy is 54% Pd, 33% Cs and 13% C, and the highest one's 100% C.", "The structure's symmetry forbids piezoelectricity."], "on_the_method": {"known_error": "In our tests against measurements, in r²SCAN, electronic permittivities under 5, in transition metals' compounds, were typically 10% off (4 crystals)."}}, "run_times": {"this_property": ["r²SCAN DFPT Γ-point phonons, permittivity and Born charges with their ground state (5 atoms, 5×5×5 k-mesh, 392-point k-mesh for the density and further k-points of its own for the field's response): 77 s on 4 vCPUs (Intel Xeon 6975P-C).", "r²SCAN DFPT Γ-point phonons with their ground state (5 atoms, 486 k-points): 23 s on 16 vCPUs (AMD EPYC).", "Together these used 11 vCPU-minutes."]}}